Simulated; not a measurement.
{"material": "amorphous SiO₂/largely crystalline HfO₂ with an oxide layer of 75% Na and 25% In", "family": "dipole layers between amorphous silica and largely crystalline hafnia", "design": {"dopant": "In", "codopant": "Na", "share": 75}, "added_cations_1e14_per_cm2": {"In": 1.81, "Na": 5.44}, "method": "Learned potentials made this structure. NEP89 quenched the two films, and PET-MAD relaxed them, and then, with every mass set to 25 u, melted the middle of the stack at 5000 K, held it at 3200 K for 4.5 ps, cooled it to 1400 K in 9 ps and then to 100 K, and relaxed it. r²SCAN at 500 eV (PAW, Γ point, dipole correction) then relaxed it for up to 12 steps, towards 0.12 eV/Å. Atoms tagged 0 stayed where the potentials put them, and those tagged 2 moved as one body. The undoped stacks' and crystalline oxides' values were calculated beforehand in the DFT code, with the same PAW files. A threshold shift is the vacuum step of a blank, which is the same stack with a layer of HfO₂, less this stack's.", "check_against_measurements": "This method missed its check: for six elements, differences between mean shifts were 0.32 V off, where 0.25 was allowed and predicting no change gives 0.44. That supports a large change's direction, and not its size. The other quantities are unchecked. No measured shift was compared for In. No measured shift was compared for Na.", "limits": "There is no silicon channel, gate metal or fixed charge, and the layer was put at the interface by hand. The potentials have no explicit long-range electrostatics. PET-MAD's energies favour large dipoles more than r²SCAN's do, so it probably exaggerates differences between layers. The slab's free faces can set its gap. The melt's height is fixed by an assumed volume for each oxide, which the added thickness mostly repeats.", "note": "This is one small glass. Its step scatters from glass to glass by 0.6 to 1.2 V, depending on the layer, so only the mean of many is a prediction. A state's shares are as the DFT code divides it among the atoms, and another division would give other shares.", "zero_of_the_shifts": "The blank only adds HfO₂ to HfO₂, which should shift nothing, yet its vacuum step lies 0.26 ± 0.05 V from that of the stack with no layer, for an unknown cause. So the zero of these shifts is unsure by about that much, and those from the blank were mostly more negative than the measured ones.", "threshold_shift_of_all_cells_V": {"mean": -1.382, "standard_error": 0.087, "cells": 126, "mean_from_the_stack_with_no_layer": -1.115}, "r2SCAN": {"vacuum_step_hafnia_less_silica_eV": -1.026, "slab_gap_eV": 3.365, "highest_filled_state_shares": {"Si": 0.05, "O": 0.93, "Hf": 0.0, "In": 0.0, "Na": 0.02}, "lowest_empty_state_shares": {"Si": 0.04, "O": 0.53, "Hf": 0.1, "In": 0.29, "Na": 0.04}, "threshold_shift_V": -0.807, "largest_force_left_eV_per_angstrom": 0.279, "dopants": {"In": {"effective_coordination_number": 5.36, "oxygen_bond_angstrom": 2.18, "share_of_its_oxygens_on_Si": 0.33, "share_of_its_oxygens_on_Hf": 0.78}, "Na": {"effective_coordination_number": 3.95, "oxygen_bond_angstrom": 2.363, "share_of_its_oxygens_on_Si": 0.58, "share_of_its_oxygens_on_Hf": 0.58}}, "Si_O_Si_bridges": 42, "oxygens_on_one_Si": 12, "O_O_bonds": 0}, "structure_from_the_learned_potentials": {"cell_angstrom": [10.5, 10.5, 28.0], "elements": "Si O O O O Si O Si O O O O O O O O Si O O O O Si Si O Si Si Si Si O O O O O O O O O Si O O O Si Si O O O Si O Si Si Si Si O O Si O O O O O O O Si Si O O Si Si O Si O O Hf O O O Hf O O Hf O Hf Hf Hf O O O Hf Hf Hf O O O O O O O O O O O Hf O Hf Hf O O O Hf Hf O Hf O Hf O O O O O Hf Hf O O O O O Hf O O O O Hf Hf O Hf O O O O O O O Hf Hf O In O O Na In Na O Na Na O Na O Na", "tags": "11111001100110100000000001110111011111111100100110011011011010110000000121211111112121121212121212212222112111111121222221222111221221112222122211111111111111", "positions_angstrom": [[2.499, 9.751, 10.964], [6.752, 4.805, 11.979], [6.706, 0.183, 11.996], [2.065, 8.176, 11.29], [3.98, 10.039, 10.382], [8.188, 0.898, 6.732], [1.486, 5.811, 5.083], [3.428, 1.787, 12.218], [1.101, 8.698, 15.869], [5.612, 6.841, 7.08], [10.018, 4.666, 8.343], [8.497, 3.756, 10.181], [10.262, 6.501, 15.134], [2.063, 1.444, 7.703], [8.592, 9.433, 10.435], [3.98, 1.221, 5.755], [5.26, 0.381, 6.325], [0.76, 6.857, 7.399], [5.217, 0.581, 7.926], [10.128, 4.132, 5.836], [8.543, 2.496, 7.059], [6.962, 6.324, 7.878], [1.515, 7.2, 5.992], [6.756, 0.891, 5.92], [4.861, 9.972, 9.034], [2.401, 6.484, 10.971], [9.672, 2.653, 10.46], [5.91, 0.336, 13.411], [9.312, 0.175, 5.758], [4.058, 2.272, 10.894], [8.68, 6.38, 11.054], [3.953, 6.324, 10.953], [3.102, 7.544, 6.206], [9.14, 10.12, 12.924], [5.996, 3.654, 14.399], [2.523, 0.314, 12.238], [6.239, 9.365, 9.611], [9.779, 4.947, 14.903], [1.432, 10.302, 9.9], [10.456, 1.837, 9.227], [6.724, 5.54, 9.342], [6.815, 4.848, 13.639], [1.259, 4.335, 5.797], [4.125, 8.691, 8.341], [1.593, 5.92, 9.636], [7.865, 5.227, 7.013], [2.407, 1.551, 6.073], [9.088, 8.906, 15.137], [10.124, 7.974, 15.863], [0.943, 5.465, 8.22], [9.067, 4.085, 7.092], [7.737, 9.169, 9.053], [8.413, 4.767, 14.085], [0.387, 9.993, 7.622], [8.315, 0.062, 11.64], [9.737, 4.18, 16.352], [1.448, 0.438, 5.377], [8.821, 1.502, 11.184], [1.679, 5.551, 12.17], [7.754, 7.709, 8.311], [0.264, 3.351, 11.458], [8.077, 10.421, 8.077], [7.782, 5.177, 10.652], [1.229, 4.022, 12.581], [0.643, 8.482, 5.44], [5.111, 9.277, 6.001], [0.287, 9.986, 5.999], [4.492, 8.036, 6.884], [2.027, 2.975, 5.339], [0.948, 0.635, 8.624], [1.867, 4.512, 7.3], [0.508, 4.217, 14.073], [8.428, 9.605, 21.378], [6.226, 6.197, 14.342], [4.547, 9.598, 22.864], [5.962, 2.329, 19.126], [0.957, 2.636, 16.184], [5.299, 1.35, 16.809], [5.834, 9.284, 18.693], [8.892, 0.347, 14.92], [6.961, 0.836, 14.545], [1.998, 9.653, 17.516], [0.593, 0.844, 22.475], [0.218, 7.552, 19.046], [7.313, 0.856, 21.095], [3.339, 9.736, 19.269], [5.31, 9.369, 13.799], [5.844, 0.851, 22.489], [4.202, 7.717, 18.618], [3.185, 6.089, 21.384], [9.607, 7.724, 17.398], [1.738, 9.591, 22.903], [5.923, 6.529, 18.812], [4.547, 6.093, 22.866], [3.449, 5.813, 19.243], [1.74, 6.089, 22.903], [8.826, 0.724, 16.954], [6.992, 6.105, 22.917], [1.742, 2.59, 22.902], [0.561, 5.568, 18.867], [4.597, 4.349, 20.901], [0.595, 7.842, 22.48], [4.593, 0.846, 20.903], [0.594, 4.342, 22.478], [9.319, 4.368, 18.536], [2.747, 2.044, 15.501], [4.55, 2.601, 22.858], [0.56, 9.604, 18.995], [4.615, 2.642, 15.551], [7.474, 7.972, 18.528], [8.668, 6.338, 19.294], [4.907, 0.612, 18.684], [2.064, 4.339, 16.668], [5.479, 4.192, 18.938], [9.84, 0.856, 20.891], [3.363, 2.776, 19.214], [9.844, 7.85, 20.896], [4.597, 7.841, 20.906], [9.797, 9.605, 22.849], [5.844, 4.351, 22.491], [8.43, 6.105, 21.384], [2.087, 7.687, 18.158], [7.315, 7.853, 21.098], [6.993, 2.602, 22.911], [6.99, 9.602, 22.908], [8.505, 9.591, 19.272], [2.133, 4.283, 18.59], [7.325, 4.524, 17.802], [2.066, 0.841, 21.087], [9.799, 6.099, 22.857], [8.697, 2.562, 19.248], [8.428, 2.606, 21.38], [3.183, 9.592, 21.386], [1.007, 0.866, 17.26], [9.85, 0.797, 18.647], [4.402, 7.086, 16.626], [9.842, 4.353, 20.895], [2.071, 7.84, 21.094], [7.315, 4.358, 21.1], [2.067, 4.341, 21.089], [0.47, 2.991, 18.317], [9.801, 2.601, 22.851], [5.846, 7.849, 22.493], [3.183, 2.593, 21.38], [10.428, 1.562, 14.798], [6.139, 5.806, 16.418], [4.828, 4.122, 17.001], [3.891, 9.706, 16.878], [4.828, 4.291, 10.472], [5.351, 8.734, 15.711], [9.87, 7.955, 11.869], [4.61, 1.408, 13.432], [7.328, 2.306, 17.215], [5.572, 7.642, 11.794], [2.444, 2.962, 12.873], [2.283, 6.458, 15.945], [7.015, 7.836, 16.606], [1.758, 0.15, 14.351]]}, "structure_after_r2SCAN": {"cell_angstrom": [10.5, 10.5, 28.0], "elements": "Si O O O O Si O Si O O O O O O O O Si O O O O Si Si O Si Si Si Si O O O O O O O O O Si O O O Si Si O O O Si O Si Si Si Si O O Si O O O O O O O Si Si O O Si Si O Si O O Hf O O O Hf O O Hf O Hf Hf Hf O O O Hf Hf Hf O O O O O O O O O O O Hf O Hf Hf O O O Hf Hf O Hf O Hf O O O O O Hf Hf O O O O O Hf O O O O Hf Hf O Hf O O O O O O O Hf Hf O In O O Na In Na O Na Na O Na O Na", "tags": "11111001100110100000000001110111011111111100100110011011011010110000000121211111112121121212121212212222112111111121222221222111221221112222122211111111111111", "positions_angstrom": [[2.509, 9.705, 10.916], [6.55, 4.376, 11.764], [6.779, 0.241, 11.814], [2.108, 8.139, 11.263], [4.0, 10.005, 10.386], [8.188, 0.898, 6.732], [1.486, 5.811, 5.083], [3.417, 1.718, 12.064], [0.992, 8.327, 15.403], [5.612, 6.841, 7.08], [10.018, 4.666, 8.343], [8.502, 3.683, 10.1], [10.184, 6.119, 14.71], [2.063, 1.444, 7.703], [8.643, 9.396, 10.339], [3.98, 1.221, 5.755], [5.26, 0.381, 6.325], [0.76, 6.857, 7.399], [5.217, 0.581, 7.926], [10.128, 4.132, 5.836], [8.543, 2.496, 7.059], [6.962, 6.324, 7.878], [1.515, 7.2, 5.992], [6.756, 0.891, 5.92], [4.861, 9.972, 9.034], [2.426, 6.47, 10.943], [9.716, 2.623, 10.352], [5.889, 0.23, 13.187], [9.312, 0.175, 5.758], [3.906, 2.186, 10.671], [8.31, 6.245, 11.206], [3.968, 6.249, 10.873], [3.102, 7.544, 6.206], [9.168, 9.921, 12.744], [5.746, 3.643, 14.405], [2.483, 0.293, 12.154], [6.242, 9.349, 9.576], [9.661, 4.577, 14.571], [1.442, 10.28, 9.869], [10.4, 1.8, 9.1], [6.661, 5.452, 9.266], [6.627, 4.635, 13.39], [1.259, 4.335, 5.797], [4.125, 8.691, 8.341], [1.581, 5.912, 9.632], [7.865, 5.227, 7.013], [2.407, 1.551, 6.073], [8.967, 8.449, 14.703], [10.04, 7.574, 15.456], [0.943, 5.465, 8.22], [9.067, 4.085, 7.092], [7.732, 9.164, 9.019], [8.21, 4.448, 13.89], [0.387, 9.993, 7.622], [8.382, 0.03, 11.512], [9.775, 3.8, 15.99], [1.448, 0.438, 5.377], [9.001, 1.472, 11.208], [1.716, 5.514, 12.144], [7.754, 7.709, 8.311], [0.448, 3.341, 11.142], [8.077, 10.421, 8.077], [7.623, 4.991, 10.592], [1.3, 3.943, 12.376], [0.643, 8.482, 5.44], [5.111, 9.277, 6.001], [0.287, 9.986, 5.999], [4.492, 8.036, 6.884], [2.027, 2.975, 5.339], [0.948, 0.635, 8.624], [1.867, 4.512, 7.3], [0.362, 3.88, 13.714], [8.447, 9.073, 20.928], [6.124, 6.097, 13.874], [4.567, 9.066, 22.414], [6.029, 1.789, 18.696], [0.863, 2.119, 15.808], [4.927, 1.1, 16.427], [5.838, 8.792, 18.232], [8.715, -0.061, 14.711], [6.905, 0.676, 14.372], [1.979, 9.226, 17.049], [0.613, 0.312, 22.025], [0.265, 7.033, 18.595], [7.332, 0.324, 20.644], [3.326, 9.238, 18.821], [5.367, 9.207, 13.439], [5.864, 0.319, 22.038], [4.176, 7.273, 18.148], [3.204, 5.557, 20.934], [9.58, 7.287, 16.99], [1.758, 9.059, 22.452], [5.937, 6.036, 18.375], [4.567, 5.561, 22.415], [3.394, 5.429, 18.852], [1.759, 5.556, 22.452], [8.535, 0.136, 16.689], [7.012, 5.573, 22.466], [1.762, 2.058, 22.451], [0.715, 5.081, 18.34], [4.617, 3.817, 20.45], [0.615, 7.31, 22.029], [4.613, 0.314, 20.453], [0.614, 3.809, 22.028], [9.449, 3.875, 18.124], [2.501, 1.29, 15.054], [4.57, 2.069, 22.407], [0.596, 9.067, 18.577], [4.115, 2.439, 15.323], [7.449, 7.445, 18.075], [8.724, 5.802, 18.847], [4.884, 0.164, 18.25], [2.392, 3.643, 16.043], [5.778, 3.716, 18.624], [9.86, 0.324, 20.441], [3.294, 2.134, 18.795], [9.864, 7.318, 20.445], [4.617, 7.309, 20.456], [9.817, 9.073, 22.399], [5.864, 3.819, 22.04], [8.45, 5.573, 20.933], [2.083, 7.249, 17.588], [7.335, 7.321, 20.648], [7.013, 2.07, 22.46], [7.01, 9.07, 22.457], [8.52, 9.028, 18.861], [2.378, 3.784, 18.074], [7.412, 4.004, 17.371], [2.086, 0.309, 20.637], [9.818, 5.567, 22.406], [8.82, 2.046, 18.8], [8.448, 2.074, 20.929], [3.203, 9.06, 20.935], [0.757, 0.346, 16.864], [9.718, 0.156, 18.275], [4.354, 6.564, 16.173], [9.862, 3.821, 20.444], [2.09, 7.308, 20.644], [7.334, 3.826, 20.649], [2.086, 3.809, 20.638], [0.659, 2.653, 17.832], [9.82, 2.069, 22.401], [5.866, 7.316, 22.042], [3.202, 2.061, 20.93], [10.134, 1.252, 14.539], [6.045, 5.291, 16.019], [4.709, 3.753, 16.955], [3.905, 9.149, 16.451], [4.657, 4.194, 10.189], [5.312, 8.174, 15.191], [9.475, 7.715, 12.197], [4.64, 1.345, 13.202], [7.142, 1.885, 16.542], [5.761, 7.305, 11.758], [2.554, 2.963, 12.783], [2.227, 6.007, 15.466], [6.971, 7.296, 16.173], [1.266, -0.313, 13.85]]}, "run_times": ["melt and quench of 2 cells with the learned potential PET-MAD, 64 runs (158 atoms): 2,750 to 7,012 s each on 4 vCPUs (AMD EPYC, Intel Xeon).", "r²SCAN relaxation, 126 runs (158 atoms): 117 to 786 s each on 16 vCPUs (AMD EPYC, Intel Xeon).", "HSE06 single point, 4 runs (158 atoms): 365 to 646 s each on 16 vCPUs (AMD EPYC)."]}